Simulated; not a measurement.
{"formula": "YOF", "space_group": "R-3m", "property": "a dopant's or impurity's charge states, levels and formation energy", "of": {"defect": "Li on Y's site"}, "series": ["Guests on Y's site in YOF (R-3m)", "Li on Y's site in different crystals"], "results": {"r²SCAN": {"method": {"name": "r²SCAN supercell at one k-point, searched from several starting structures in PBEsol, corrected for its size, and set against HSE06's band edges, with the energies of the states that are stable or nearly so from a larger supercell of 132 atoms", "program": "VASP 6.6.1 for the supercells and the alignment of the band edges, and our DFT code for the host's permittivities, gap in HSE06 and competing phases, with our own scripts for the search, the relaxations and the size correction", "known_error": "As it's run here, against 16 measured levels of s and p elements on a site (12 in Si or Ge), this method was 0.09 eV off on average, or 7% of the gap (34% at worst), where guessing mid-gap is 31% off. That passed our mark. It gave no value for 2 more. The tests of the method as it's run here weren't blind: the calculation, and our rules for which values count, were refined after results on those cases had been seen, though nothing was fitted to them. Formation energies were checked only for 8 interstitial 3d metals in Si, and were 0.43 eV (16%) from measured ones on average, and mostly too low.", "formation_energies": "They are VASP's, all lowered by 0.01 eV, which is our DFT code's difference from it on single points at a charge of −2, each with its own elements. That is because VASP's PAW files here are lighter. At a charge of +3 the shifted energy still lies about 0.16 eV above our DFT code's."}, "values": {"host_band_gap_in_HSE06_eV": 6.64, "stable_charges": [0, -2], "further_charges_may_be_stable": true, "transition_levels": [{"charges": "0/-2", "above_valence_band_eV": 1.83, "below_conduction_band_eV": 4.81}], "formation_energy_with_fermi_level_at_valence_band_top_eV": {"0": 3.81, "-1": 5.87, "-2": 7.47}, "formation_energy_with_fermi_level_in_mid_gap_eV": 0.83, "growth_for_these_energies": {"favours_the_defect": "most", "chemical_potentials_from_elements_at_0_K_eV": {"Li": -2.85, "Y": -8.04}, "in_equilibrium_with": ["O₂ gas at 1000 K and 1 bar", "solid LiF from the Materials Project"]}, "capture_of_a_carrier": {"charge_before": 0, "captures": "electron", "zero_phonon_line_eV": 4.58, "relaxation_energy_eV": null, "mean_phonon_energy_meV": null, "huang_rhys_factor": null, "classical_barrier_to_nonradiative_capture_eV": null, "emission_peak_if_radiative_eV": null, "emission_width_at_300_K_eV": null}}, "bader_charges": {"method": "Bader's partition of r²SCAN's density in our DFT code, on VASP's structures and spins, in units of e. They are usually much smaller than formal charges.", "by_the_cell's_charge": {"+3": {"guest": 0.92, "atom_that_it_replaces": 2.29, "nearest_neighbours": [{"element": "O", "count": 2, "mean_charge": -0.71}, {"element": "F", "count": 3, "mean_charge": -0.85, "in_the_perfect_crystal": -0.85}]}, "+2": {"guest": 0.91, "atom_that_it_replaces": 2.29, "nearest_neighbours": [{"element": "O", "count": 2, "mean_charge": -0.82}, {"element": "F", "count": 3, "mean_charge": -0.85, "in_the_perfect_crystal": -0.85}]}, "+1": {"guest": 0.92, "atom_that_it_replaces": 2.29, "nearest_neighbours": [{"element": "O", "count": 2, "mean_charge": -0.9}, {"element": "F", "count": 3, "mean_charge": -0.85, "in_the_perfect_crystal": -0.85}]}, "0": {"guest": 0.92, "atom_that_it_replaces": 2.29, "nearest_neighbours": [{"element": "O", "count": 3, "mean_charge": -1.19}, {"element": "F", "count": 2, "mean_charge": -0.85, "in_the_perfect_crystal": -0.85}]}, "−2": {"guest": 0.92, "atom_that_it_replaces": 2.29, "nearest_neighbours": [{"element": "O", "count": 4, "mean_charge": -1.45}]}}}, "second_code": {"method": "Our DFT code repeated the stable states in r²SCAN as single points on VASP's structures and spins, with its own PAW files and its own energies of the elements. It then searched each for a lower electronic state, with the spin free and the atoms held. The structures, the band edges, any change in a larger supercell and any hydrogen-like estimate are taken from the first calculation, so those aren't checked.", "levels_above_valence_band": {"(0/−2)": {"VASP_eV": 1.83, "dft_eV": 1.85, "difference_as_percent_of_the_gap": 0.3}}, "formation_energy_from_the_elements_in_mid_gap": {"VASP_eV": 6.04, "dft_eV": 6.02, "difference_as_percent": -0.2}, "search_by_charge": {"+3": "It found no state more than 0.05 eV lower.", "+2": "It found no state more than 0.05 eV lower.", "+1": "It found no state more than 0.05 eV lower.", "0": "It found no state more than 0.05 eV lower.", "−2": "It found no state more than 0.05 eV lower."}}, "g0w0": {"method": "Our DFT code ran G₀W₀ from r²SCAN, without spin–orbit coupling, on the host's own cell, with a k-mesh of 8×8×4, and on the defect's closed shells, with the supercell's 66 sites and one k-point. A closed shell's quasiparticle gives the level with the atoms held, and our own code corrects that for the cell's size, taking its charge as a point. VASP's energy of the relaxation that follows is added where an electron leaves, and subtracted where one arrives. A level that takes several electrons at once is the mean of its steps. These levels weren't converged in the cell's size or checked against measurements, and a d or f level can depend strongly on the functional from which G₀W₀ starts.", "host's_gap_eV": 7.62, "levels": {"(0/−2)": {"r²SCAN's_level_as_percent_of_HSE06's_gap": 28, "G₀W₀'s_level_above_its_valence_band_eV": 2.26, "as_percent_of_its_gap": 30, "steps": [{"from_charge": 0, "to_charge": -1, "G₀W₀'s_level_with_the_atoms_held_eV": 7.63, "r²SCAN's_relaxation_energy_eV": 4.58, "change_in_a_larger_supercell_eV": -0.02, "doubt": "With the atoms held in the first supercell, the carrier may be mixed with its band, so this relaxation energy isn't settled, and the level is less sure."}, {"from_charge": -2, "to_charge": -1, "G₀W₀'s_level_with_the_atoms_held_eV": 0.74, "r²SCAN's_relaxation_energy_eV": 0.74, "change_in_a_larger_supercell_eV": 0.02}]}}}}, "HSE06": {"method": {"name": "HSE06 supercell at one k-point, with the atoms relaxed from where r²SCAN left them after a search in PBEsol, and also from where the other hybrid did, and corrected for its size, with r²SCAN's changes of energy in a larger supercell of 132 atoms", "program": "Our DFT code, after the semilocal runs in VASP 6.6.1, with our own scripts for the search, the relaxations and the size correction", "known_error": "As it's run here, against 18 measured levels of s and p elements on a site (13 in Si or Ge), this method was 0.08 eV off on average, or 9% of the gap (36% at worst), and mostly too high, where guessing mid-gap is 32% off. That passed our mark. The tests of the method as it's run here weren't blind: the calculation, and our rules for which values count, were refined after results on those cases had been seen, though nothing was fitted to them."}, "values": {"host_band_gap_eV": 6.64, "stable_charges": null, "transition_levels": [{"charges": "+2/+1", "above_valence_band_eV": null, "below_conduction_band_eV": null}, {"charges": "+1/0", "above_valence_band_eV": null, "below_conduction_band_eV": null}, {"charges": "0/-2", "above_valence_band_eV": 2.01, "below_conduction_band_eV": 4.62}]}}, "DD-RSH-CAM": {"method": {"name": "DD-RSH-CAM supercell at one k-point, with the atoms relaxed from where r²SCAN left them after a search in PBEsol, and also from where the other hybrid did, and corrected for its size, with r²SCAN's changes of energy in a larger supercell of 132 atoms", "program": "Our DFT code, after the semilocal runs in VASP 6.6.1, with our own scripts for the search, the relaxations and the size correction", "known_error": "As it's run here, against 16 measured levels of s and p elements on a site (13 in Si or Ge), this method was 0.10 eV off on average, or 10% of the gap (42% at worst), and mostly too high, where guessing mid-gap is 31% off. That passed our mark. It gave no value for 2 more. The tests of the method as it's run here weren't blind: the calculation, and our rules for which values count, were refined after results on those cases had been seen, though nothing was fitted to them."}, "values": {"host_band_gap_eV": 8.52, "stable_charges": null, "transition_levels": [{"charges": "+2/+1", "above_valence_band_eV": null, "below_conduction_band_eV": null}, {"charges": "+1/0", "above_valence_band_eV": null, "below_conduction_band_eV": null}, {"charges": "0/-2", "above_valence_band_eV": 3.25, "below_conduction_band_eV": 5.27}]}}}, "formation_energy_from_the_elements_in_mid_gap": {"about": "The guest comes from its element at 0 K, and any atom that it replaces returns to its own, so no compound limits their chemical potentials. The Fermi level is in the middle of HSE06's gap, and each method has its own lowest charge there. The elements have r²SCAN's structures and magnetic orders in each method, but for weak moments and moves worth under 0.05 eV, and any change that r²SCAN found in a larger supercell is added in each. Unless it's noted otherwise, the r²SCAN and rev-vdW-DF2 values are VASP's, shifted by our DFT code's difference from it on single points in r²SCAN. The HSE06 value comes from the same code and supercells as its levels, with no dispersion forces. The rev-vdW-DF2 value comes from single points in VASP on r²SCAN's structures and spins, at each charge within 0.5 eV of the lowest in r²SCAN. HSE06's and rev-vdW-DF2's formation energies haven't been checked against measurements. HSE06's value rests on elemental Y, and a hybrid is poorly suited to a metal with partly filled d bands.", "r²SCAN": {"program": "VASP, shifted towards our DFT code", "charge": -2, "energy_eV": 6.02}, "HSE06": {"program": "our DFT code", "charge": -2, "energy_eV": 6.0, "by_charge_with_fermi_level_at_valence_band_top_eV": {"0": 8.61, "−2": 12.64}}, "rev-vdW-DF2": {"program": "VASP, shifted towards our DFT code", "charge": -2, "energy_eV": 5.5}, "agreement": {"on_the_sign": "they agree", "spread_eV": 0.52, "spread_as_percent_of_the_mean_size": 9}}, "explaining_quantities": {"about": "These are for the first supercell, and the charges that came out stable, except those whose energy is only an estimate. Each functional relaxes from the last one's structure, and stops once it's predicted to gain under 8 meV more (16 in r²SCAN, after its first step), so distances may be a few hundredths of an Å off its own minimum, or still the last one's. One k-point can split bonds that should be equal, by as much as 6% for a soft centre in a narrow gap, and so a splitting of that size doesn't show a real distortion. A guest's move off its site may be false too. Orbitals are Kohn–Sham ones at the supercell's one k-point, which misses the band edges, and count from that functional's own valence-band top with no correction for the cell's charge, so they aren't transition levels. The nearest atoms needn't all be bonded.", "host_band_edges_on_r²SCAN's_structure_with_the_mean_potentials_aligned": {"r²SCAN": {"valence_band_top_eV": 0.0, "conduction_band_bottom_eV": 5.5}, "HSE06": {"valence_band_top_eV": -0.74, "conduction_band_bottom_eV": 5.89}}, "host_static_permittivity_in_r²SCAN_principal_values": [11.8, 12.6, 12.6], "r²SCAN": {"moments_and_shares": "within VASP's atomic spheres", "nearest_atoms_of_the_replaced_atom_Å": {"O": [2.26, 2.26, 2.26, 2.27], "F": [2.42, 2.43, 2.43, 2.43]}, "by_charge": {"+3": {"is_settled": false, "nearest_atoms_Å": {"F": [1.98, 2.0], "O": [1.97, 2.24, 2.68, 2.76], "Y": [3.22]}, "guest_off_its_site_Å": 1.1, "largest_move_of_a_host_atom_Å": 1.21, "the_cell's_moment_μB": 1, "moment_on_the_guest_μB": 0.0, "highest_filled_orbital": {"eV": -0.02, "percent_on_the_guest": 0}, "lowest_empty_orbital": {"eV": 0.65, "percent_on_the_guest": 0}}, "+2": {"is_settled": false, "nearest_atoms_Å": {"F": [1.97, 2.01, 2.01], "O": [2.0, 2.04, 2.73, 2.88], "Y": [3.26]}, "guest_off_its_site_Å": 0.96, "largest_move_of_a_host_atom_Å": 1.46, "the_cell's_moment_μB": 0, "highest_filled_orbital": {"eV": 0.35, "percent_on_the_guest": 1}, "lowest_empty_orbital": {"eV": 3.96, "percent_on_the_guest": 0}}, "+1": {"is_settled": false, "nearest_atoms_Å": {"F": [1.99, 2.03, 2.18, 3.05], "O": [2.04, 2.07, 2.68, 2.82]}, "guest_off_its_site_Å": 0.76, "largest_move_of_a_host_atom_Å": 1.37, "the_cell's_moment_μB": 1, "moment_on_the_guest_μB": 0.0, "highest_filled_orbital": {"eV": 0.07, "percent_on_the_guest": 0}, "lowest_empty_orbital": {"eV": 1.12, "percent_on_the_guest": 0}}, "0": {"nearest_atoms_Å": {"O": [1.95, 2.16, 2.29, 2.45], "F": [2.03, 2.36, 2.79, 2.85]}, "guest_off_its_site_Å": 0.47, "largest_move_of_a_host_atom_Å": 1.29, "the_cell's_moment_μB": 0, "highest_filled_orbital": {"eV": 0.7, "percent_on_the_guest": 0}, "lowest_empty_orbital": {"eV": 5.17, "percent_on_the_guest": 0}}, "-2": {"no_atom_moved_in_this_functional": true, "nearest_atoms_Å": {"O": [1.99, 2.24, 2.26, 2.28], "F": [2.78, 2.8, 2.81, 2.95]}, "guest_off_its_site_Å": 0.39, "largest_move_of_a_host_atom_Å": 0.18, "the_cell's_moment_μB": 0, "highest_filled_orbital": {"eV": 0.22, "percent_on_the_guest": 1}, "lowest_empty_orbital": {"eV": 5.67, "percent_on_the_guest": 0}}}}, "HSE06": {"moments_and_shares": "Hirshfeld's and Voronoi's, in our DFT code", "nearest_atoms_of_the_replaced_atom_Å": {"O": [2.26, 2.26, 2.26, 2.26], "F": [2.43, 2.43, 2.43, 2.43]}, "by_charge": {"+4": {"is_settled": false, "nearest_atoms_Å": {"F": [1.98, 1.99], "O": [1.96, 2.28, 2.71, 2.76], "Y": [3.18]}, "guest_off_its_site_Å": 1.14, "largest_move_of_a_host_atom_Å": 1.21, "the_cell's_moment_μB": 0, "highest_filled_orbital": {"eV": 0.06, "percent_on_the_guest": 0}, "lowest_empty_orbital": {"eV": 2.31, "percent_on_the_guest": 0}}, "+3": {"is_settled": false, "nearest_atoms_Å": {"F": [1.93, 1.97, 1.98], "O": [1.96, 2.24, 2.67, 2.76], "Y": [3.19]}, "guest_off_its_site_Å": 1.15, "largest_move_of_a_host_atom_Å": 1.22, "the_cell's_moment_μB": 1, "moment_on_the_guest_μB": 0.0, "highest_filled_orbital": {"eV": -0.04, "percent_on_the_guest": 0}, "lowest_empty_orbital": {"eV": 2.39, "percent_on_the_guest": 1}}, "+2": {"is_settled": false, "nearest_atoms_Å": {"F": [1.99, 2.01, 2.01], "O": [2.01, 2.02, 2.72, 2.87], "Y": [3.25]}, "guest_off_its_site_Å": 0.95, "largest_move_of_a_host_atom_Å": 1.49, "the_cell's_moment_μB": 0, "highest_filled_orbital": {"eV": 0.43, "percent_on_the_guest": 1}, "lowest_empty_orbital": {"eV": 6.04, "percent_on_the_guest": 1}}, "+1": {"is_settled": false, "nearest_atoms_Å": {"F": [1.96, 2.04, 2.2, 3.09], "O": [2.04, 2.06, 2.69, 2.9]}, "guest_off_its_site_Å": 0.8, "largest_move_of_a_host_atom_Å": 1.4, "the_cell's_moment_μB": 1, "moment_on_the_guest_μB": 0.0, "highest_filled_orbital": {"eV": 0.06, "percent_on_the_guest": 1}, "lowest_empty_orbital": {"eV": 2.89, "percent_on_the_guest": 0}}, "0": {"is_settled": false, "nearest_atoms_Å": {"O": [1.95, 2.16, 2.3, 2.44], "F": [2.03, 2.38, 2.79, 2.85]}, "guest_off_its_site_Å": 0.47, "largest_move_of_a_host_atom_Å": 1.3, "the_cell's_moment_μB": 0, "highest_filled_orbital": {"eV": 0.7, "percent_on_the_guest": 0}, "lowest_empty_orbital": {"eV": 6.75, "percent_on_the_guest": 0}}, "-2": {"is_settled": false, "no_atom_moved_in_this_functional": true, "nearest_atoms_Å": {"O": [1.98, 2.24, 2.26, 2.28], "F": [2.78, 2.8, 2.81, 2.96]}, "guest_off_its_site_Å": 0.39, "largest_move_of_a_host_atom_Å": 0.18, "the_cell's_moment_μB": 0, "highest_filled_orbital": {"eV": 0.22, "percent_on_the_guest": 3}, "lowest_empty_orbital": {"eV": 6.8, "percent_on_the_guest": 0}}}}, "DD-RSH-CAM": {"moments_and_shares": "Hirshfeld's and Voronoi's, in our DFT code", "nearest_atoms_of_the_replaced_atom_Å": {"O": [2.26, 2.26, 2.26, 2.26], "F": [2.43, 2.43, 2.43, 2.43]}, "by_charge": {"+4": {"is_settled": false, "nearest_atoms_Å": {"F": [1.93, 1.98, 1.99], "O": [1.96, 2.28, 2.77, 2.82], "Y": [3.16]}, "guest_off_its_site_Å": 1.19, "largest_move_of_a_host_atom_Å": 1.28, "the_cell's_moment_μB": 0, "highest_filled_orbital": {"eV": 0.06, "percent_on_the_guest": 0}, "lowest_empty_orbital": {"eV": 4.86, "percent_on_the_guest": 0}}, "+3": {"is_settled": false, "nearest_atoms_Å": {"F": [1.93, 1.98, 1.99], "O": [1.96, 2.26, 2.7, 2.79], "Y": [3.18]}, "guest_off_its_site_Å": 1.18, "largest_move_of_a_host_atom_Å": 1.24, "the_cell's_moment_μB": 1, "moment_on_the_guest_μB": 0.0, "highest_filled_orbital": {"eV": -0.06, "percent_on_the_guest": 0}, "lowest_empty_orbital": {"eV": 4.88, "percent_on_the_guest": 1}}, "+2": {"is_settled": false, "nearest_atoms_Å": {"F": [2.01, 2.02, 2.02], "O": [2.02, 2.03, 2.74, 2.87], "Y": [3.25]}, "guest_off_its_site_Å": 0.96, "largest_move_of_a_host_atom_Å": 1.54, "the_cell's_moment_μB": 0, "highest_filled_orbital": {"eV": 0.48, "percent_on_the_guest": 1}, "lowest_empty_orbital": {"eV": 8.5, "percent_on_the_guest": 0}}, "+1": {"is_settled": false, "nearest_atoms_Å": {"F": [1.95, 2.04, 2.21, 3.16], "O": [2.05, 2.06, 2.73, 2.98]}, "guest_off_its_site_Å": 0.84, "largest_move_of_a_host_atom_Å": 1.46, "the_cell's_moment_μB": 1, "moment_on_the_guest_μB": 0.0, "highest_filled_orbital": {"eV": 0.06, "percent_on_the_guest": 0}, "lowest_empty_orbital": {"eV": 5.57, "percent_on_the_guest": 1}}, "0": {"is_settled": false, "nearest_atoms_Å": {"O": [1.94, 2.17, 2.33, 2.45], "F": [2.03, 2.44, 2.84, 2.92]}, "guest_off_its_site_Å": 0.48, "largest_move_of_a_host_atom_Å": 1.36, "the_cell's_moment_μB": 0, "highest_filled_orbital": {"eV": 0.64, "percent_on_the_guest": 0}, "lowest_empty_orbital": {"eV": 8.69, "percent_on_the_guest": 0}}, "-2": {"is_settled": false, "nearest_atoms_Å": {"O": [1.98, 2.26, 2.28, 2.29], "F": [2.81, 2.83, 2.84, 3.02]}, "guest_off_its_site_Å": 0.42, "largest_move_of_a_host_atom_Å": 0.2, "the_cell's_moment_μB": 0, "highest_filled_orbital": {"eV": 0.11, "percent_on_the_guest": 1}, "lowest_empty_orbital": {"eV": 8.69, "percent_on_the_guest": 0}}}}}, "structure": {"host": {"relaxed_in": "r²SCAN", "relaxed_by": "our DFT code", "cell": {"a": 3.796, "c": 18.899}, "sites": [["Y", "6c", 0, 0, 0.2415], ["O", "6c", 0, 0, 0.1213], ["F", "6c", 0, 0, 0.3695]], "starting_structure": "a measured one from the Crystallography Open Database"}, "defect_in_r²SCAN": {"supercell_vectors_Å": [[7.592, -6.575, 0.0], [-7.592, -2.192, 6.3], [-1.898, -7.671, -6.3]], "the_16_nearest_atoms_from_the_guest_by_charge_Å": {"+3, not settled": [["F", -0.03, 0.85, 1.72], ["O", 0.01, -1.53, -1.23], ["F", -1.95, -0.21, 0.3], ["F", 1.95, -0.22, 0.36], ["O", 0.02, 1.29, -1.84], ["O", 1.18, 1.92, -1.45], ["O", -1.14, 1.97, -1.57], ["Y", 1.95, -2.46, -0.69], ["Y", -1.93, -2.48, -0.67], ["Y", 1.9, -0.19, 2.72], ["Y", -1.87, -0.22, 2.74], ["F", 0.0, 3.38, 0.49], ["O", 0.04, -1.34, 3.24], ["F", -1.96, -2.4, 1.76], ["F", 2.0, -2.57, 1.62], ["F", -0.09, -3.69, 0.46]], "+2, not settled": [["F", -0.05, 0.75, 1.82], ["O", -0.01, -1.64, -1.16], ["F", 1.91, -0.38, 0.49], ["F", -1.96, -0.26, 0.36], ["O", 0.39, 1.18, -1.62], ["O", 1.65, 1.83, -1.18], ["O", -0.66, 2.17, -1.78], ["Y", 1.93, -2.56, -0.59], ["Y", -1.94, -2.57, -0.58], ["F", -0.03, 3.28, 0.61], ["Y", 1.87, -0.3, 2.83], ["Y", -1.91, -0.32, 2.83], ["O", 0.01, -1.44, 3.34], ["F", -1.97, -2.48, 1.81], ["Y", 0.0, -1.67, -3.35], ["F", 2.01, -2.68, 1.71]], "+1, not settled": [["F", 1.83, -0.53, 0.57], ["F", -0.09, 0.58, 1.94], ["O", -0.7, 1.04, -1.61], ["O", -0.08, -1.77, -1.07], ["F", -2.03, -0.54, 0.56], ["O", -1.84, 1.61, -1.11], ["O", 1.89, 1.75, -1.14], ["F", -0.13, 2.98, 0.63], ["Y", 1.85, -2.71, -0.48], ["Y", -1.99, -2.71, -0.47], ["Y", 1.81, -0.48, 2.93], ["Y", -1.94, -0.51, 2.94], ["Y", 3.66, 0.64, -0.49], ["Y", -0.1, -1.84, -3.27], ["F", 1.89, -2.73, 1.86], ["O", -0.06, -1.61, 3.51]], "0": [["O", -1.32, 0.69, -1.26], ["F", 1.52, -0.95, 0.96], ["O", 1.57, 1.3, -0.69], ["O", -0.41, -2.13, -0.74], ["F", -0.41, 0.22, 2.32], ["O", -0.46, 0.2, -2.4], ["F", -0.48, 2.57, 0.97], ["F", -2.5, -0.97, 0.96], ["Y", 3.38, 0.22, -0.14], ["Y", 1.46, -3.06, -0.17], ["Y", 1.52, 1.32, -2.88], ["Y", -0.44, -2.07, -2.93], ["Y", 1.49, -0.86, 3.29], ["Y", 1.45, 3.42, -0.1], ["Y", -2.29, -3.08, -0.14], ["O", 3.4, -1.97, -0.66]], "-2": [["O", 0.01, 0.01, -1.99], ["O", 0.0, -2.23, -0.2], ["O", -1.95, 1.13, -0.18], ["O", 1.96, 1.14, -0.19], ["F", 2.02, -1.15, 1.51], ["F", -2.05, -1.16, 1.52], ["F", 0.0, 2.36, 1.52], ["F", -0.01, 0.03, 2.95], ["Y", -1.87, 1.09, -2.39], ["Y", 0.0, -2.16, -2.41], ["Y", 1.88, 1.1, -2.4], ["Y", 1.88, -3.22, 0.39], ["Y", -1.87, -3.23, 0.38], ["Y", 1.86, 3.25, 0.41], ["Y", -3.75, 0.02, 0.4], ["Y", 3.75, 0.01, 0.38]]}}}, "notes": {"on all the methods": ["Charges from +4 to −2 were calculated, in a supercell of 66 atoms whose images lie 10.0 Å apart. There, at one mean-value k-point, away from Γ, VASP relaxed 110 defect structures with PBEsol, and then, with r²SCAN, the best at each charge that the defect held. A relaxation stops, often at its first step in the second functional, once it is predicted to gain under 4 meV more in the first or 8 meV in the second (16 after its first step), and that gain is counted. One that runs out of steps may have up to 50 meV left. The size correction (after Kumagai and Oba) uses a static permittivity of 11.8 to 12.6 by axis. Of the structures in PBEsol, 56 began from random distortions, at charges of +3, +2, +1, 0, −1 and −2, and 30 of these came to no usable end. Where PBEsol left other forms near the best there, the lowest few were relaxed in r²SCAN too. Last, 15 in PBEsol began from the best structure of a nearby charge. That stage found no clearly lower state that is counted. Since the first supercell's size can decide between close structures, four more of them, at charges of +3, +1 and −2, were relaxed in r²SCAN in a larger one too. No clearly lower state came of that.", "This Li has no valence electron left to give once the defect's charge is −2, so at 0 and +2 the further holes are on the host's atoms.", "Only the nearest neighbours are listed, so longer bonds may be left out.", "Every value leaves out spin–orbit coupling, which in r²SCAN hardly changes the host's gap.", "The host was relaxed with its symmetry kept. On a coarser k-mesh that both codes took, VASP's gap with the supercell's PAW files differs from our DFT code's in HSE06 by −0.002 eV (+0.0%), and in DD-RSH-CAM by +0.013 eV (+0.2%).", "DD-RSH-CAM's share of exact exchange comes from the electronic permittivity in r²SCAN, and wasn't made self-consistent. Fitted to the screening in the random-phase approximation on r²SCAN's bands, its inverse range is 1.47 Å⁻¹.", "The search can still miss a lower structure. In 91 settled defects of a random sample, twelve further random starting structures at each charge that they held lowered the least energy at some Fermi level by over 0.1 eV in 11, in r²SCAN's first supercell. The median of those falls was 0.4 eV (17% of the gap), and the largest 1.9 eV. Counting unstable charges too, 27 of 424 states fell by over 0.1 eV. This record's values include no such further random structures.", "To scale any error here, 0.1 eV is 1.5% of this crystal's gap in HSE06. The tests and other runs of ours that the methods' notes cite mostly used earlier builds of the programs."], "on r²SCAN": ["Aligned by the mean electrostatic potential, HSE06's valence-band top lies 0.74 eV below r²SCAN's, and its conduction-band bottom 0.39 eV above r²SCAN's, whose gap is 5.50 eV with the supercell's settings. Unless it is said below, a deep level stays put while those edges move, so its depth changes by that edge's shift.", "With r²SCAN, VASP also relaxed the states that are stable or nearly so in a larger supercell, of 132 atoms whose images lie 12.8 Å apart, and corrected them likewise. That changed their energies by +0.14 eV at +3, +0.08 eV at +2, +0.04 eV at +1, +0.05 eV at 0, +0.02 eV at −1 and +0.04 eV at −2. The results include those changes, while the structures and the relaxation that follows a capture are the first cell's. Any other charge takes the change of the nearest one that was repeated. Counting from the valence-band top, the first cell alone gave (+3/+2) at 0.62 eV; (+2/+1) at 1.01 eV; (+1/0) at 1.43 eV; (0/−2) at 1.83 eV. Not all of that is settled.", "The level (0/−2) takes more than one electron at once (negative U), and there the charge −1 lies 0.23 eV higher.", "At a charge of −2, it has 4 O at 1.99 to 2.28 Å, where Y had 4 O at 2.26 Å and 4 F at 2.43 Å (of which 4 F are now 2.78 to 2.95 Å away), and lies 0.4 Å off the site. At a charge of 0, it has 4 O at 1.95 to 2.45 Å and 2 F at 2.03 to 2.36 Å, where Y had 4 O at 2.26 Å and 4 F at 2.43 Å (of which 2 F are now 2.79 to 2.85 Å away), and lies 0.5 Å off the site, and one O atom has moved 1.3 Å off its site, and two O have formed a bond of 1.50 Å. At a charge of +1, with one unpaired electron and 80% of the atoms' spin on two O, it has 3 F at 1.99 to 2.18 Å and 2 O at 2.06 Å, where Y had 4 O at 2.26 Å and 4 F at 2.43 Å (of which 2 O are now 2.68 to 2.82 Å away and 1 F is now 3.05 Å away), and lies 0.8 Å off the site, and one O atom has moved 1.4 Å towards the defect's site, and two O have formed a bond of 1.37 Å. At a charge of +2, it has 3 F at 1.97 to 2.01 Å and 2 O at 2.00 to 2.04 Å, where Y had 4 O at 2.26 Å and 4 F at 2.43 Å (of which 2 O are now 2.73 to 2.88 Å away and 1 F is now 3.34 Å away), and lies 1.0 Å off the site, and 2 O atoms have moved 1.4 to 1.5 Å off their sites, and two O have formed a bond of 1.45 Å.", "At a charge of 0 the defect can capture an electron from the conduction-band bottom, which frees 4.58 eV. The atoms then move, by 8.0 amu^½ Å in mass-weighted distance. Any error in HSE06's gap passes into these energies. This capture is at the level (0/−1), 2.06 eV above the valence-band top and 4.58 eV below the conduction-band bottom. That isn't among the levels above, since the state at a charge of −1 misses being stable by 0.23 eV where it comes nearest. In that state, with one unpaired electron and 60% of the atoms' spin on one O, it has 4 O at 2.26 to 2.36 Å and 4 F at 2.46 to 2.55 Å, where Y had 4 O at 2.26 Å and 4 F at 2.43 Å. With the atoms held, the captured electron's level lies near its band as the supercell's own run has that, which needn't be at the edge from which these energies count. So it may be mixed with that band's states, which would weaken the forces, and the relaxation energy, the phonons' energy, the Huang–Rhys factor, the barrier and any emission aren't settled. The electron is taken from its band's edge, though by this method it first traps itself in this crystal, by perhaps 0.66 eV, which would lower the zero-phonon line by as much. In our tests of an earlier version of this method in GaN, emission peaks were 0.15 to 0.9 eV too low, or 4 to 26% of its gap.", "At a charge of +4 at least one starting structure didn't settle, or moved atoms too far out for this cell, and is left out.", "At a charge of +3, some of the holes are in a bond between the host's own O atoms. In r²SCAN the lowest such bond that we found in the perfect crystal, calculated likewise, has its own level (+2/0) 0.69 eV above the valence-band top. The defect's state in r²SCAN lies only 0.15 eV lower than it would with such holes in such bonds far away, so that method counts no charge from +3 up. At a charge of +1, but for the move of the valence-band top to HSE06's, holes are bound hardly more deeply than in the perfect crystal, if at all, and may lie on the host. So that charge isn't counted. Whether a charge more positive than 0 is stable isn't known, since that turns on an energy that this method can't give.", "These numbers aren't settled, and are only for information. With the Fermi level at the valence-band top, the formation energy came out at 2.48 eV at a charge of +4, 0.84 eV at +3, 1.41 eV at +2 and 2.37 eV at +1.", "F₂ and O₂ are taken as no richer than at 1000 K and 1 bar, and all else is at 0 K. With the Fermi level less than 2.91 eV below the conduction-band bottom its energy is below zero, so it would form until it had pushed the Fermi level back.", "HSE06 often makes so wide a gap too narrow, by a few tenths of an eV or, in the widest, by over 2 eV, so levels may lie further from one edge or both than is given, and one just inside the true gap may be missed. The edges' error also passes into the formation energies of charged states, and of those with a shallow or localised carrier.", "The chemical potentials rest on energies at 0 K in r²SCAN, by our DFT code, of the elements, the host and any competing phases, each relaxed within its symmetry and searched for lower magnetic states in small cells. Those phases were picked from lists of known and predicted crystals by earlier calculations and learned potentials' estimates, so one may have been missed. Unmeasured cells that seem to be only the host with a little of the guest weren't counted.", "The formation energy depends only on the difference between the two chemical potentials, and other pairs may give the same.", "Between the charges +3 and +2 this Li's Bader charge changes by only 0.01 e, so the carriers that make that difference probably lie mostly on the host's atoms.", "Between the charges +2 and +1 this Li's Bader charge changes by only 0.01 e, so the carriers that make that difference probably lie mostly on the host's atoms.", "Between the charges +1 and 0 this Li's Bader charge changes by only 0.01 e, so the carriers that make that difference probably lie mostly on the host's atoms.", "Between the charges 0 and −2 this Li's Bader charge changes by only 0.01 e, so the carriers that make that difference probably lie mostly on the host's atoms."], "on HSE06": ["Our DFT code then relaxed the perfect cell and eight of the defect's structures in HSE06, on the same lattice. The perfect cell's atoms moved by up to 0.01 Å, which gained 0.02 eV, and the defect's structures were given the same moves beforehand. The valence-band top and the gap of 6.64 eV are HSE06's by our DFT code for the crystal's own cell, whose atoms were relaxed likewise, but on a k-mesh and with its symmetry kept. That hardly changed the gap.", "The study in r²SCAN has these doubts. At a charge of +3, some of the holes are in a bond between the host's own O atoms. In r²SCAN the lowest such bond that we found in the perfect crystal, calculated likewise, has its own level (+2/0) 0.69 eV above the valence-band top. The defect's state in r²SCAN lies only 0.15 eV lower than it would with such holes in such bonds far away, so that method counts no charge from +3 up. At a charge of +1, but for the move of the valence-band top to HSE06's, holes are bound hardly more deeply than in the perfect crystal, if at all, and may lie on the host. So that charge isn't counted. Whether a charge more positive than 0 is stable isn't known, since that turns on an energy that this method can't give. The hybrid started only from its structures and what those became in the other hybrid, so a level beside a charge of +1 isn't settled here either.", "A charge of +4 isn't counted, since its last carriers may belong to the host, and stay near the defect only in so small a cell. But it may be a real state of the defect.", "A charge of +3 isn't counted, since in r²SCAN the last carrier at +3 lies on the host, and is repelled by the defect.", "At each structure's end our DFT code searched for a lower electronic state, with the net spin free. The atoms were held in that search, so it can miss a state that is lower only once they have moved. At a charge of +4 the state that counts is that search's, with opposed moments and no net spin, and lies 0.76 eV below the state with no net spin from which the search began, which is part of its gain on relaxing.", "At a charge of +4 the defect was also relaxed from the structure and spin that it has in DD-RSH-CAM, which gave no clearly lower state that it holds tightly.", "With r²SCAN, VASP also relaxed the states that are stable or nearly so in a larger supercell, of 132 atoms whose images lie 12.8 Å apart, and corrected them likewise. That changed their energies by +0.14 eV at +3, +0.08 eV at +2, +0.04 eV at +1, +0.05 eV at 0, +0.02 eV at −1 and +0.04 eV at −2. HSE06 wasn't run in that cell, and its energies at those charges are given the same changes. Any other charge takes the change of the nearest one that was repeated.", "As the Fermi level rises through the gap, the defect's charge seems to go from +4 to +3, then +2, then +1, then 0, then −2. (+4/+3) isn't settled, and came out 0.19 eV above the valence-band top and 6.45 eV below the conduction-band bottom. (+3/+2) isn't settled, and came out 0.74 eV above the valence-band top and 5.90 eV below the conduction-band bottom. (+2/+1) isn't settled, and came out 1.14 eV above the valence-band top and 5.49 eV below the conduction-band bottom. (+1/0) isn't settled, and came out 1.59 eV above the valence-band top and 5.05 eV below the conduction-band bottom. (0/−2) lies 2.01 eV above the valence-band top and 4.62 eV below the conduction-band bottom. It takes more than one electron at once (negative U), and there the charge −1 lies 0.50 eV higher.", "Not all of that study's levels are settled.", "At a charge of −2, it has 4 O at 1.98 to 2.28 Å, where Y had 4 O at 2.26 Å and 4 F at 2.43 Å (of which 4 F are now 2.78 to 2.96 Å away), and lies 0.4 Å off the site. At a charge of 0, it has 4 O at 1.95 to 2.44 Å and 2 F at 2.03 to 2.38 Å, where Y had 4 O at 2.26 Å and 4 F at 2.43 Å (of which 2 F are now 2.79 to 2.85 Å away), and lies 0.5 Å off the site, and one O atom has moved 1.3 Å off its site, and two O have formed a bond of 1.49 Å. At a charge of +1, with one unpaired electron and 91% of the atoms' spin on two O, it has 3 F at 1.96 to 2.20 Å and 2 O at 2.05 Å, where Y had 4 O at 2.26 Å and 4 F at 2.43 Å (of which 2 O are now 2.69 to 2.90 Å away and 1 F is now 3.09 Å away), and lies 0.8 Å off the site, and one O atom has moved 1.4 Å towards the defect's site, and two O have formed a bond of 1.31 Å. At a charge of +2, it has 3 F at 2.00 Å and 2 O at 2.01 Å, where Y had 4 O at 2.26 Å and 4 F at 2.43 Å (of which 2 O are now 2.72 to 2.87 Å away and 1 F is now 3.35 Å away), and lies 1.0 Å off the site, and 2 O atoms have moved 1.4 to 1.5 Å off their sites, and two O have formed a bond of 1.42 Å. At a charge of +3, with one unpaired electron and 93% of the atoms' spin on three O, it has 3 F at 1.93 to 1.98 Å and 2 O at 1.96 to 2.24 Å, where Y had 4 O at 2.26 Å and 4 F at 2.43 Å (of which 2 O are now 2.67 to 2.76 Å away and 1 F is now 3.46 Å away), and lies 1.1 Å off the site, and one O atom has moved 1.2 Å towards the defect's site, and two O have formed a bond of 1.32 Å.", "The defect's own relaxation in HSE06 gained 1.12 eV at +4, 0.13 eV at +3, 0.06 eV at +2, 0.09 eV at +1, 0.01 eV at 0, 0.05 eV at −1 and 0.00 eV at −2.", "The following capture's numbers are only for information, and aren't settled, since its level isn't. At a charge of +1 the defect can capture an electron from the conduction-band bottom, which frees 5.05 eV. Of that relaxation, 0.47 eV is the correction for the cell's size, mostly for the ions' polarisation beyond it. The motion and its forces are only those within the cell. By the forces that set off that motion, the phonons' mean energy is 91 meV, and so the Huang–Rhys factor is 21. That makes the band 0.98 eV wide at half its height in the cold, and 1.01 eV at 300 K. The two states' parabolas cross 1.3 eV up, which is the classical barrier to capture without light. Any error in HSE06's gap passes into these energies.", "At a charge of +4 at least one starting structure didn't settle, or moved atoms too far out for this cell, and is left out. That near the valence-band top, and at so high a charge, (+4/+3) may not lie in the gap at all, given the error of the correction for the cell's size.", "HSE06 often makes so wide a gap too narrow, by a few tenths of an eV or, in the widest, by over 2 eV, so levels may lie further from one edge or both than is given, and one just inside the true gap may be missed.", "The search can miss holes that are trapped on separate anions, and the hybrid was given a further start for them only where its notes say so, on one choice of atoms. So a state with several holes may lie lower than any here, by some tenths of an eV or more, which would move or add levels on the valence band's side.", "At a charge of +2, some of the holes are in a bond between the host's own O atoms. In HSE06 the lowest such bond that we found in the perfect crystal, calculated likewise, has its own level (+2/0) 0.91 eV above the valence-band top. The perfect crystal wasn't tried with several such bonds, which may attract each other, so a level at which a second one forms may still be the host's."], "on DD-RSH-CAM": ["Our DFT code then relaxed the perfect cell and eight of the defect's structures in DD-RSH-CAM, on the same lattice. The perfect cell's atoms moved by up to 0.01 Å, which gained 0.02 eV, and the defect's structures were given the same moves beforehand. The valence-band top and the gap of 8.52 eV are DD-RSH-CAM's by our DFT code for the crystal's own cell, whose atoms were relaxed likewise, but on a k-mesh and with its symmetry kept. That hardly changed the gap. DD-RSH-CAM's share of exact exchange falls from 100% at short range to 31% at long range, which is the inverse of the crystal's electronic permittivity, and is half way between at 0.3 Å.", "The study in r²SCAN has these doubts. At a charge of +3, some of the holes are in a bond between the host's own O atoms. In r²SCAN the lowest such bond that we found in the perfect crystal, calculated likewise, has its own level (+2/0) 0.69 eV above the valence-band top. The defect's state in r²SCAN lies only 0.15 eV lower than it would with such holes in such bonds far away, so that method counts no charge from +3 up. At a charge of +1, but for the move of the valence-band top to HSE06's, holes are bound hardly more deeply than in the perfect crystal, if at all, and may lie on the host. So that charge isn't counted. Whether a charge more positive than 0 is stable isn't known, since that turns on an energy that this method can't give. The hybrid started only from its structures and what those became in the other hybrid, so a level beside a charge of +1 isn't settled here either.", "A charge of +4 isn't counted, since its last carriers may belong to the host, and stay near the defect only in so small a cell. But it may be a real state of the defect.", "A charge of +3 isn't counted, since in r²SCAN the last carrier at +3 lies on the host, and is repelled by the defect.", "At each structure's end our DFT code searched for a lower electronic state, with the net spin free. The atoms were held in that search, so it can miss a state that is lower only once they have moved. For the states that count it found none more than 0.03 eV lower.", "At a charge of +4 the defect was also relaxed from the structure and spin that it has in HSE06, which gave the state that counts, whose gain on relaxing is from there.", "With r²SCAN, VASP also relaxed the states that are stable or nearly so in a larger supercell, of 132 atoms whose images lie 12.8 Å apart, and corrected them likewise. That changed their energies by +0.14 eV at +3, +0.08 eV at +2, +0.04 eV at +1, +0.05 eV at 0, +0.02 eV at −1 and +0.04 eV at −2. DD-RSH-CAM wasn't run in that cell, and its energies at those charges are given the same changes. Any other charge takes the change of the nearest one that was repeated.", "As the Fermi level rises through the gap, the defect's charge seems to go from +4 to +3, then +2, then +1, then 0, then −2. (+4/+3) isn't settled, and came out 1.59 eV above the valence-band top and 6.94 eV below the conduction-band bottom. (+3/+2) isn't settled, and came out 1.95 eV above the valence-band top and 6.58 eV below the conduction-band bottom. (+2/+1) isn't settled, and came out 2.27 eV above the valence-band top and 6.25 eV below the conduction-band bottom. (+1/0) isn't settled, and came out 2.95 eV above the valence-band top and 5.57 eV below the conduction-band bottom. (0/−2) lies 3.25 eV above the valence-band top and 5.27 eV below the conduction-band bottom. It takes more than one electron at once (negative U), and there the charge −1 lies 0.38 eV higher.", "That puts (+3/+2) 6.07 eV, (+2/+1) 5.67 eV, (+1/0) 5.20 eV and (0/−2) 4.81 eV below HSE06's conduction-band bottom. Not all of that study's levels are settled.", "At a charge of −2, it has 4 O at 1.98 to 2.29 Å, where Y had 4 O at 2.26 Å and 4 F at 2.43 Å (of which 4 F are now 2.81 to 3.02 Å away), and lies 0.4 Å off the site. At a charge of 0, it has 4 O at 1.94 to 2.45 Å and 2 F at 2.03 to 2.44 Å, where Y had 4 O at 2.26 Å and 4 F at 2.43 Å (of which 2 F are now 2.84 to 2.92 Å away), and lies 0.5 Å off the site, and one O atom has moved 1.4 Å off its site, and two O have formed a bond of 1.45 Å. At a charge of +1, with one unpaired electron and 95% of the atoms' spin on two O, it has 3 F at 1.95 to 2.21 Å and 2 O at 2.05 Å, where Y had 4 O at 2.26 Å and 4 F at 2.43 Å (of which 2 O are now 2.73 to 2.98 Å away and 1 F is now 3.16 Å away), and lies 0.8 Å off the site, and one O atom has moved 1.5 Å towards the defect's site, and two O have formed a bond of 1.29 Å. At a charge of +2, it has 3 F at 2.02 Å and 2 O at 2.02 Å, where Y had 4 O at 2.26 Å and 4 F at 2.43 Å (of which 2 O are now 2.74 to 2.87 Å away and 1 F is now 3.40 Å away), and lies 1.0 Å off the site, and 2 O atoms have moved 1.4 to 1.5 Å off their sites, and two O have formed a bond of 1.39 Å. At a charge of +3, with one unpaired electron and 96% of the atoms' spin on three O, it has 3 F at 1.93 to 1.99 Å and 2 O at 1.96 to 2.26 Å, where Y had 4 O at 2.26 Å and 4 F at 2.43 Å (of which 2 O are now 2.70 to 2.79 Å away and 1 F is now 3.53 Å away), and lies 1.2 Å off the site, and one O atom has moved 1.2 Å towards the defect's site, and two O have formed a bond of 1.29 Å.", "The defect's own relaxation in DD-RSH-CAM gained 0.10 eV at +4, 0.35 eV at +3, 0.18 eV at +2, 0.22 eV at +1, 0.07 eV at 0, 0.14 eV at −1 and 0.02 eV at −2.", "The following capture's numbers are only for information, and aren't settled, since one of its two states isn't counted as stable. At a charge of 0 the defect can capture an electron from the conduction-band bottom, which frees 4.89 eV. Its luminescence isn't settled, since with the atoms held the charge of −1 didn't stay on the defect, so these numbers are only for information. Of that relaxation, 0.32 eV is the correction for the cell's size, mostly for the ions' polarisation beyond it. The motion and its forces are only those within the cell. By the forces that set off that motion, the phonons' mean energy is 11 meV, and so the Huang–Rhys factor is 443. That makes the band 0.54 eV wide at half its height in the cold, and 1.18 eV at 300 K. The two states' parabolas cross 0.00 eV up, which is the classical barrier to capture without light. Any error in DD-RSH-CAM's gap passes into these energies. This capture is at the level (0/−1), 3.63 eV above the valence-band top and 4.89 eV below the conduction-band bottom. That isn't among the levels above, since the state at a charge of −1 misses being stable by 0.38 eV where it comes nearest. In that state, with one unpaired electron and 86% of the atoms' spin on one O, it has 4 O at 2.29 to 2.46 Å and 4 F at 2.48 to 2.57 Å, where Y had 4 O at 2.26 Å and 4 F at 2.43 Å.", "At a charge of +4 at least one starting structure didn't settle, or moved atoms too far out for this cell, and is left out.", "In our tests on oxides of Zn, Cd or main-group metals, DD-RSH-CAM's gap was usually wider than the measured one, in nine of them by 0.7 eV on average. So this gap may be too wide, and levels may lie nearer one edge or both than is given.", "The search can miss holes that are trapped on separate anions, and the hybrid was given a further start for them only where its notes say so, on one choice of atoms. So a state with several holes may lie lower than any here, by some tenths of an eV or more, which would move or add levels on the valence band's side.", "At a charge of +2, some of the holes are in a bond between the host's own O atoms. In DD-RSH-CAM the lowest such bond that we found in the perfect crystal, calculated likewise, has its own level (+2/0) 2.20 eV above the valence-band top. The perfect crystal wasn't tried with several such bonds, which may attract each other, so a level at which a second one forms may still be the host's."]}, "run_times": ["HSE06 single point, with a search for lower states, in our DFT code, 2 runs (66 atoms): 121 to 251 s each on 8 vCPUs (AMD EPYC).", "HSE06 relaxation, with a search for lower states, in our DFT code, 10 runs (66 atoms): 174 to 3,418 s each on 8 vCPUs (AMD EPYC, Intel Xeon).", "HSE06 band edges of the host in our DFT code (6 atoms): 12 s on 16 vCPUs (AMD EPYC).", "HSE06 relaxation of the host's own cell in our DFT code (6 atoms): 43 s on 8 vCPUs (AMD EPYC).", "HSE06 band edges of the host in our DFT code (6 atoms): 22 s on 8 vCPUs (AMD EPYC).", "DD-RSH-CAM single point, with a search for lower states, in our DFT code, 2 runs (66 atoms): 415 to 787 s each on 8 vCPUs (AMD EPYC).", "DD-RSH-CAM relaxation, with a search for lower states, in our DFT code, 10 runs (66 atoms): 368 to 3,957 s each on 8 vCPUs (AMD EPYC, Intel Xeon).", "DD-RSH-CAM band edges of the host in our DFT code (6 atoms): 27 s on 16 vCPUs (AMD EPYC).", "DD-RSH-CAM relaxation of the host's own cell in our DFT code (6 atoms): 59 s on 8 vCPUs (AMD EPYC).", "DD-RSH-CAM band edges of the host in our DFT code (6 atoms): 104 s on 8 vCPUs (Intel Xeon).", "HSE06 single point of a reference in our DFT code, 2 runs (1 to 2 atoms): 10 to 32 s each on 8 vCPUs (AMD EPYC).", "r²SCAN single point, with a search for lower states, in our DFT code, 6 runs (66 atoms): 31 to 117 s each on 8 vCPUs (AMD EPYC, Intel Xeon).", "r²SCAN single point of a reference in our DFT code, 2 runs (1 to 2 atoms): 5 to 7 s each on 8 vCPUs (AMD EPYC, Intel Xeon).", "G₀W₀ of the host in our DFT code (6 atoms): 42 s on 16 vCPUs (AMD EPYC).", "G₀W₀ of a doped supercell in our DFT code, 3 runs (66 atoms): 46 to 81 s each on 16 vCPUs (AMD EPYC, Intel Xeon)."]}